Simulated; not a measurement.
{"formula": "ScMgGa", "space_group": "P6_3/mmc", "property": "electric field gradients and quadrupole couplings", "method": {"name": "r²SCAN", "program": "dft", "known_error": "In our tests on 74 crystals, 83 quadrupole couplings of various elements lay typically 10% from the measured ones, and within 25% four times in five, though small ones can be far off."}, "notes": ["The gradients are for atoms at rest. Vzz is the tensor's principal value of largest size. A coupling is the size of eQVzz/h, for the isotope's tabulated quadrupole moment Q (Stone, IAEA, INDC(NDS)-0833, 2021)."], "caution": "Some of these results are doubtful; see the notes after them.", "values": {"sites": {"Sc": {"Vzz_1e21_V_per_m2": -3.49, "asymmetry": 0.0, "isotope": "45Sc", "quadrupole_coupling_size_MHz": 18.6, "highest_NQR_line_MHz": 3.98}, "Mg": {"Vzz_1e21_V_per_m2": 1.76, "asymmetry": 0.0, "isotope": "25Mg", "quadrupole_coupling_size_MHz": 8.48, "highest_NQR_line_MHz": 2.54}, "Ga": {"Vzz_1e21_V_per_m2": 4.04, "asymmetry": 0.0, "Vzz_axis": "along c", "isotope": "69Ga", "quadrupole_coupling_size_MHz": 16.7, "highest_NQR_line_MHz": 8.35}}}, "structure": {"cell": {"a": 4.573, "c": 6.481}, "sites": [["Sc", "2a", 0, 0, 0], ["Mg", "2c", "1/3", "2/3", 0.25], ["Ga", "2d", "1/3", "2/3", 0.75]], "relaxed_in": "r²SCAN", "starting_structure": "a calculated one from the Alexandria database"}, "ground_state": {"method": "r²SCAN", "program": "dft", "energy_above_hull_meV_per_atom": 54, "magnetic_order": "none"}, "notes_on_the_results": {"notes": ["By Löwdin's projections, Ga's p orbital along the axis of Vzz holds 1.08 electrons, and the two across it 1.14 each on average. These counts move charge from anions to cations, so they compare only between sites with like neighbours, and to about 0.03 electron. In our tests an imbalance of under 0.2 electron followed the gradient poorly.", "At Sc and Mg, a coarser mesh of k-points may change the gradient by up to a quarter, or by 0.04 × 10²¹ V/m² where it is small.", "The remaining notes are on the crystal's structure and ground state.", "The crystal lies 54 meV per atom above another structure of this formula, one from OQMD in space group P6_3/mmc too but with its atoms arranged differently."]}, "run_times": {"this_property": ["r²SCAN single point with electric field gradients (6 atoms, 4,212 k-points): 8 s on 16 vCPUs (AMD EPYC).", "r²SCAN single point with electric field gradients (6 atoms, 1,960 k-points): 13 s on 4 vCPUs (AMD EPYC).", "r²SCAN single point (6 atoms, 968 k-points): 9 s on 4 vCPUs (AMD EPYC).", "Together these used 3.6 vCPU-minutes."]}}